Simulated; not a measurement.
{"formula": "CoGaAlO4", "space_group": "P4_122", "property": "electric field gradients and quadrupole couplings", "method": {"name": "r²SCAN+U (U = 2.3 eV on Co)", "program": "dft", "known_error": "In our tests on 74 crystals, none a known magnet or with a U, 83 quadrupole couplings lay typically 10% from the measured ones, but small ones can be far off, and in four salts with nearly degenerate d orbitals Fe's Mössbauer splittings were mostly 1.6 to 3 times too large."}, "notes": ["The gradients are for atoms at rest. Vzz is the tensor's principal value of largest size. A coupling is the size of eQVzz/h, for the isotope's tabulated quadrupole moment Q (Stone, IAEA, INDC(NDS)-0833, 2021). A site's number counts its element's sites in the structure's order.", "The gradients are those of the magnetic state, whose order, uneven filling of the orbitals or slight distortion can give a site a gradient or an asymmetry that the structure's symmetry forbids. Where it makes a site's atoms differ, the largest is given. An NQR line leaves out the hyperfine field of that order, which would split it.", "The remaining notes are on the crystal's structure and ground state.", "In our tests on oxides, the gap in r²SCAN with a U missed measured ones by 0.5 eV on average, and was about as often too wide as too narrow.", "r²SCAN+U can choose the wrong magnetic order, or give one to a crystal that really has none."], "caution": "Some of these results are doubtful; see the notes after them.", "values": {"sites": {"Co": {"Vzz_1e21_V_per_m2": -11.8, "asymmetry": 0.44, "isotope": "59Co", "quadrupole_coupling_size_MHz": 120, "highest_NQR_line_MHz": 25.1}, "Ga": {"Vzz_1e21_V_per_m2": 1.92, "asymmetry": 0.32, "isotope": "69Ga", "quadrupole_coupling_size_MHz": 7.95, "highest_NQR_line_MHz": 4.04}, "Al": {"Vzz_1e21_V_per_m2": -0.56, "asymmetry": 0.88, "Vzz_axis": "at 37° to its shortest bond (to O)", "isotope": "27Al", "quadrupole_coupling_size_MHz": 1.97, "highest_NQR_line_MHz": 0.532}, "O1": {"Vzz_1e21_V_per_m2": 4.26, "asymmetry": 0.52, "isotope": "17O", "quadrupole_coupling_size_MHz": 2.64, "highest_NQR_line_MHz": 0.755}, "O2": {"Vzz_1e21_V_per_m2": 3.98, "asymmetry": 0.95, "isotope": "17O", "quadrupole_coupling_size_MHz": 2.46, "highest_NQR_line_MHz": 0.657}}}, "structure": {"cell": {"a": 5.825, "c": 8.151}, "sites": [["Co", "4a", 0, 0.2412, 0], ["Ga", "4b", 0.5, 0.2422, 0], ["Al", "4c", 0.2572, 0.2572, 0.375], ["O", "8d", 0.0007, 0.2636, 0.7445], ["O", "8d", 0.2622, 0.4924, 0.9926]], "relaxed_in": "r²SCAN+U (U = 2.3 eV on Co)", "starting_structure": "a calculated one from the Open Quantum Materials Database"}, "ground_state": {"method": "r²SCAN+U", "program": "dft", "energy_above_hull_meV_per_atom": 65, "magnetic_order": "antiferromagnetic"}, "notes_on_the_results": {"notes": ["By Löwdin's projections, Al's p orbital along the axis of Vzz holds 0.40 electrons, and the two across it 0.40 each on average. These counts move charge from anions to cations, so they compare only between sites with like neighbours, and to about 0.03 electron. In our tests an imbalance of under 0.2 electron followed the gradient poorly.", "Where the asymmetry is near 1, Vzz's sign and axis say little.", "The remaining notes are on the crystal's structure and ground state.", "Another structure of this formula, one from OQMD in space group P4_122 too but with its atoms arranged differently, lies 59 meV per atom below the crystal.", "The electrons with a U may settle in several states, and this is the lowest that a search found in this cell."]}, "run_times": {"this_property": ["r²SCAN+U single point with electric field gradients (56 atoms, 96 k-points, spin-polarised): 1.7 min on 16 vCPUs (Intel Xeon).", "r²SCAN+U single point (56 atoms, 96 k-points, spin-polarised): 55 s on 16 vCPUs (AMD EPYC).", "Together these used 42 vCPU-minutes."]}}